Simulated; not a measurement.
{"formula": "Zr4CoPd", "space_group": "P4/mcc", "property": "plasma frequency and Fermi velocity", "method": {"name": "r²SCAN", "program": "The DFT code and BoltzTraP2 26.3.1", "known_error": "In our tests on 28 metals, its plasma frequencies missed the measured ones by 13% in the median and were mostly too high, most of all in the magnets Fe and FeSn, at 1.7 and 2.6 times the measured."}, "notes": ["BoltzTraP2 interpolated the bands from 576 irreducible k-points. The sums over the Fermi surface are at 300 K, without spin–orbit coupling. The plasma frequency is Drude's, unscreened. All electrons are taken to have one mean free path λ, which isn't calculated. Correlations that make electrons heavier are left out.", "The remaining notes are on the crystal's structure and ground state.", "r²SCAN puts the magnetic metals Cr, Fe and Co too low in energy beside many of their compounds, so one that has been made can seem unstable, most of all where that element is among its competing phases."], "values": {"plasma_frequency_eV": 2.43, "rms_fermi_velocity_1e5_m_per_s": 1.93, "resistivity_times_mean_free_path_1e-16_ohm_m2": 18.9, "lowest_plasma_frequency_eV": 2.42, "highest_plasma_frequency_eV": 2.44, "resistivity_times_mean_free_path_along_best_axis_1e-16_ohm_m2": 18.5, "resistivity_times_mean_free_path_along_worst_axis_1e-16_ohm_m2": 20.0}, "structure": {"cell": {"a": 6.5, "c": 5.456}, "sites": [["Zr", "8m", 0.1524, 0.3229, 0], ["Co", "2a", 0, 0, 0.25], ["Pd", "2c", 0.5, 0.5, 0.25]], "relaxed_in": "r²SCAN", "starting_structure": "a calculated one from the Alexandria database"}, "ground_state": {"method": "r²SCAN", "program": "dft", "energy_above_hull_meV_per_atom": 19, "magnetic_order": "none"}, "notes_on_the_results": {"notes": ["The plasma frequency is 2.44 eV in the ab plane and 2.42 along c, with a root mean square of 2.43. On their own k-mesh, these sums have 1.17 states per eV and atom at the Fermi level.", "The resistivity times λ is 18.5 × 10⁻¹⁶ Ω m² in the ab plane and 20.0 along c, with a harmonic mean of 18.9."]}, "run_times": {"this_property": ["r²SCAN single point with band energies (12 atoms, 180 k-points, bands at 42 k-points): 20 s on 4 vCPUs (AMD EPYC).", "r²SCAN single point with band energies, 6 runs (12 atoms, 180 k-points): from 11 s (bands at 100 k-points) to 33 s (bands at 576 k-points) on 16 vCPUs, summing to 1.9 min.", "BoltzTraP2, band interpolation and Boltzmann transport, 4 runs (12 atoms, 12 bands): from 3 s (42 irreducible k-points) to 6 s (576 irreducible k-points) on 4 vCPUs (AMD EPYC), summing to 15 s.", "Together these used 33 vCPU-minutes."]}}